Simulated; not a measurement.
{"formula": "C4H8Li2O8", "space_group": "P-1", "property": "point defect", "of": {"defect": "O vacancy", "site": ["O", "2i", 0.4654, 0.0236, 0.7185]}, "method": {"name": "DD-RSH-CAM supercell at one k-point, with the atoms held where r²SCAN+rVV10 left them after a search in PBEsol, and corrected for its size", "program": "VASP 6.6.1, with our DFT code for the band gap and the permittivities, and pydefect 0.10.1 for the correction", "known_error": "Seven anion vacancies' levels were 0.2 eV from measured ones on average."}, "notes": ["Only the nearest neighbours are listed, so longer bonds may be left out.", "The remaining notes are on the crystal's structure and ground state.", "The gap in r²SCAN+rVV10 is typically 20 to 30% too narrow, by our tests."], "caution": "Some of these results are doubtful; see the notes after them.", "structure": {"cell": {"a": 6.07, "b": 7.18, "c": 8.918, "alpha": 103.93, "beta": 91.16, "gamma": 100.55}, "sites": [["Li", "2i", 0.1472, 0.3957, 0.395], ["Li", "2i", 0.1608, 0.0025, 0.7727], ["H", "2i", 0.0984, 0.2337, 0.1085], ["H", "2i", 0.1371, 0.7062, 0.8523], ["H", "2i", 0.1344, 0.5829, 0.1282], ["H", "2i", 0.2226, 0.1633, 0.5191], ["H", "2i", 0.2565, 0.9187, 0.1267], ["H", "2i", 0.4497, 0.3071, 0.5526], ["H", "2i", 0.4684, 0.4872, 0.1985], ["H", "2i", 0.4582, 0.0728, 0.3495], ["C", "2i", 0.1028, 0.7469, 0.3566], ["C", "2i", 0.2496, 0.6754, 0.2253], ["C", "2i", 0.3807, 0.8447, 0.1669], ["C", "2i", 0.4948, 0.2369, 0.9741], ["O", "2i", 0.0096, 0.1282, 0.6586], ["O", "2i", 0.0128, 0.7554, 0.812], ["O", "2i", 0.1002, 0.6702, 0.4693], ["O", "2i", 0.2851, 0.1837, 0.9679], ["O", "2i", 0.3381, 0.2349, 0.4668], ["O", "2i", 0.3872, 0.5641, 0.2811], ["O", "2i", 0.3858, 0.6446, 0.9132], ["O", "2i", 0.4654, 0.0236, 0.7185]], "relaxed_in": "r²SCAN+rVV10", "starting_structure": "a measured one from the Crystallography Open Database"}, "values": {"host_band_gap_eV": 9.64, "stable_charges": null, "transition_levels": [{"charges": "+2/+1", "above_valence_band_eV": 1.8, "below_conduction_band_eV": 7.84}, {"charges": "+1/0", "above_valence_band_eV": 2.7, "below_conduction_band_eV": 6.94}, {"charges": "0/-2", "above_valence_band_eV": null, "below_conduction_band_eV": null}]}, "ground_state": {"method": "r²SCAN+rVV10", "program": "our DFT code", "energy_above_hull_meV_per_atom": 91, "magnetic_order": "none"}, "notes_on_the_results": {"notes": ["Charges from +2 to −2 were calculated, in a supercell of 88 atoms whose images lie 8.5 Å apart. There, at one mean-value k-point, away from Γ, VASP relaxed eleven defect structures with PBEsol, and then, with r²SCAN+rVV10, the best at each charge that the defect held. A relaxation stops, often at its first step in the second functional, once it is predicted to gain under 4 meV more in the first or 8 meV in the second, and that gain is counted. One that runs out of steps may have up to 50 meV left. The size correction (after Kumagai and Oba) uses a static permittivity of 3.9 to 4.7 by axis. Of three sites it is on the one that is lowest at a charge of 0, by 1.51 and 2.52 eV in PBEsol. Its other charges were started only there, and on another site its levels may differ. Of the eight sites that O has, only three were calculated.", "VASP then ran DD-RSH-CAM on five of the defect's structures and on the perfect cell, with the atoms held. Those are the states that were stable in r²SCAN or might become so, and the hybrid hasn't tested any other charge. The valence-band top is the perfect cell's highest level, moved by r²SCAN's step from its k-point to the true top, and the gap of 9.6 eV is DD-RSH-CAM's by our DFT code. DD-RSH-CAM's share of exact exchange falls from 100% at short range to 42% at long range, which is the inverse of the crystal's electronic permittivity, and is half way between at 0.3 Å.", "The study in r²SCAN has these doubts. At a charge of −2, but for the move of the conduction-band bottom to HSE06's, electrons are bound hardly more deeply than in the perfect crystal, if at all, and may lie on the host. So that charge isn't counted. Whether a charge more negative than 0 is stable isn't known, since that turns on an energy that this method can't give. The hybrid ran only on its structures, so a level beside a charge of −2 isn't settled here either.", "As the Fermi level rises through the gap, the defect's charge seems to go from +2 to +1, then 0, then −2. (+2/+1) lies 1.80 eV above the valence-band top and 7.84 eV below the conduction-band bottom. (+1/0) lies 2.70 eV above the valence-band top and 6.94 eV below the conduction-band bottom. (0/−2) isn't settled, and came out 7.75 eV above the valence-band top and 1.89 eV below the conduction-band bottom. It takes more than one electron at once (negative U), and there the charge −1 lies 0.58 eV higher.", "Counting from the valence-band top, the study from r²SCAN+rVV10's energies, in HSE06's gap of 6.4 eV, has (+2/+1) at 0.40 eV; (+1/0) at 0.80 eV; (0/−2) at 5.60 eV. That puts (+2/+1) 6.05 eV, (+1/0) 5.65 eV and (0/−2) 0.84 eV below HSE06's conduction-band bottom. Not all of that study's levels are settled.", "At a charge of 0, one H atom nearby moves 1.1 Å, into the empty site, and then has 1 C at 1.10 Å. At a charge of +1, with one unpaired electron and 65% of the atoms' spin on one C, one H atom nearby moves 1.4 Å towards the site, and then has 1 C at 1.09 Å, while one other H atom moves 0.9 Å away from the site, and 4 atoms have between them formed 2 H–O bonds of 0.97 to 1.07 Å. At a charge of −2, one H atom nearby moves 1.1 Å towards the site, and then has 1 O at 0.99 Å, while 3 other H atoms move 0.6 to 0.8 Å, and 6 atoms have between them formed 1 H–O bond of 1.07 Å, 1 C–H bond of 1.10 Å and 1 C–C bond of 1.64 Å. At a charge of +2, its nearest H (at first 0.99 Å away) moves about 0.9 Å outwards, and 4 atoms have between them formed 2 H–O bonds of 0.97 to 1.20 Å.", "At a charge of +2, DD-RSH-CAM leaves a force of 2.1 eV/Å, net of any in the perfect cell, on an atom, so that state might gain up to some tenths of an eV by relaxing.", "In the study in r²SCAN, the last hole at a charge of +2 and +1 is bound hardly more deeply, if at all, than one that traps itself in the perfect crystal, which gains 1.21 eV with its self-interaction avoided. So it may belong or pass to the host, and those charges may not be stable. In our tests on nine oxides of Zn, Cd or main-group metals, DD-RSH-CAM's gap was always wider than the measured one, by 0.7 eV on average. So this gap may be too wide, and levels may lie nearer one edge or both than is given."]}, "run_times": {"this_property": ["Our DFT code, r²SCAN DFPT permittivity and Born charges with their ground state (44 atoms, 36 k-points, further k-points of its own for the field's response): 34 s on 16 vCPUs (Intel Xeon).", "Our DFT code, RPA@r²SCAN dielectric matrix at one q-point with its ground state (44 atoms, 2 k-points, 1,543 empty bands, 150 eV screening cutoff): 69 s on 16 vCPUs (Intel Xeon).", "Our DFT code, DD-RSH-CAM single point (44 atoms, 18 k-points): 1.8 min on 16 vCPUs (Intel Xeon).", "Our DFT code, DD-RSH-CAM's screened stand-in single point with band energies (44 atoms, 18 k-points, bands at 3 k-points): 2.1 min on 16 vCPUs (Intel Xeon).", "Our DFT code, r²SCAN single point, 2 runs (44 atoms): 9 s (36 k-points) and 15 s (120 k-points) on 16 vCPUs (AMD EPYC).", "Our DFT code, r²SCAN single point with band energies, 3 runs (44 atoms, 36 k-points): from 9 s (bands at 15 k-points) to 19 s (bands at 103 k-points) on 16 vCPUs (AMD EPYC), summing to 41 s.", "Our DFT code, HSE06 single point with band energies (44 atoms, 18 k-points, bands at 4 k-points): 2.2 min on 16 vCPUs (Intel Xeon).", "Our DFT code, r²SCAN single point with band energies (44 atoms, 60 k-points, bands at 4 k-points): 13 s on 16 vCPUs (Intel Xeon).", "Our DFT code, r²SCAN DFPT Γ-point phonons, permittivity and Born charges with their ground state (44 atoms, 36 k-points, further k-points of its own for the field's response): 2.7 min on 16 vCPUs (Intel Xeon).", "pydefect, finite-size charge corrections, 18 runs: 2 to 4 s each on 4 vCPUs, summing to 43 s.", "Its runs, timed or not, include those on the perfect crystal, and the semilocal search for the defect's structures."]}}